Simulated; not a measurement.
{"property": "migration barrier, by several methods", "host": "HfZrO4", "host_structure": "ordered ferroelectric", "defect": "interstitial Ar", "charge": 0, "unpaired_electrons": 0, "definition": "The highest point of the lowest path that was found on which the guest can travel without end in at least one direction, counted from the defect's lowest form (a form is a relaxed local minimum), at a fixed charge and spin. As for diffusion in equilibrium, the path needn't pass through that form, though a guest that starts there has to get out of it first. The guest may take a host atom's site while that atom stays beside it (within 3.3 Å for the lowest form, unless the path has a lower one, and about 4.7 Å on the way, or 0.3 Å more in the larger cell). It leaves out the energy to form the defect, and any trapping at others. That path is r²SCAN's, for travel along [0 0 1]. Only this charge was tried. It needn't be the stable one at a given Fermi level.", "in_every_method": "The structures are r²SCAN's, in fixed supercells on the host's r²SCAN lattice, and the other methods' values are at those. A method shares the doubts of those that it builds on. There is no zero-point, thermal or spin–orbit term, and the two functionals have no added dispersion term. The values are for supercells with no spin polarisation, and a state with opposite moments on two parts of the defect can be lower.", "check_against_measurements": "The only measured barriers of interstitials in oxides were of H, Li and He in TiO₂, SnO₂ and In₂O₃. The methods agreed far better with each other than with those. The search can miss a lower form or path, which no later method would mend, and a measured barrier can include trapping or be along a harder direction.", "methods": [{"method": "r²SCAN", "program": "dft", "how": "Plane-wave PAW DFT, on the host's r²SCAN lattice, with the supercell fixed and all atoms free. Forms were relaxed from many starts and joined by climbing-image elastic bands, in r²SCAN at 420 eV, in 96 sites with one mean-value k-point. The search then went on from its low forms and hops in 240 sites with the Γ point. In all it took 195 relaxations and 175 bands in r²SCAN. r²SCAN's barrier is from single points on the deciding structures, at 520 eV with one mean-value k-point. Those runs were made earlier, and aren't among the times below.", "known_error": "It missed 5 measured barriers in oxides by 0.42 eV on average (at worst 1.16 too low).", "doubts": ["Some of these results are doubtful; see the notes after them."], "barrier_eV": 1.5, "notes_on_the_results": {"doubts": ["r²SCAN's barrier changed by -0.35 eV from the smaller supercell to the larger, so it may not be converged in the cell's size."]}}, {"method": "HSE06", "program": "dft", "how": "r²SCAN's value, plus the change from r²SCAN to HSE06 in self-consistent single points, in 96 sites at 520 eV with one mean-value k-point.", "known_error": "It missed 5 measured barriers in oxides by 0.44 eV on average (at worst 1.17 too low).", "doubts": ["Some of these results are doubtful; see the notes after them."], "barrier_eV": 1.52, "notes_on_the_results": {"doubts": ["r²SCAN's value in the smaller cell, where this and the later corrections are taken, differs from the larger cell's by 0.34 eV."]}}, {"method": "RPA+ on r²SCAN's orbitals", "program": "dft", "how": "r²SCAN's value, plus the change from r²SCAN to exact exchange with random-phase correlation and a local short-range correction, evaluated once on r²SCAN's orbitals. That is for the whole cell of 96 sites at 500 eV, without the cores' correlation, at the one k-point (½, ½, 0).", "known_error": "It missed 5 measured barriers in oxides by 0.47 eV on average (at worst 1.16 too low). Another k-point moved its change by up to 0.24 eV in a test with a small gap, and by 0.03 or less in four others.", "barrier_eV": 1.53, "each_run_with_its_scf": ["42.8 minutes on 32 vCPUs, with 34 GiB", "42.1 minutes on 32 vCPUs, with 34 GiB"]}, {"method": "RPA+ on HSE06's orbitals", "program": "dft", "how": "HSE06's value, plus the change from HSE06 to exact exchange with random-phase correlation and a local short-range correction, evaluated once on HSE06's orbitals. That is for the whole cell of 96 sites at 500 eV, without the cores' correlation, at the one k-point (½, ½, 0).", "known_error": "It missed 5 measured barriers in oxides by 0.47 eV on average (at worst 1.16 too low). Other k-points moved its change by up to 0.05 eV in five hops in Si and Ge.", "barrier_eV": 1.54, "each_run_with_its_scf": ["50.2 minutes on 60 vCPUs, with 49 GiB", "73.2 minutes on 60 vCPUs, with 49 GiB"]}, {"method": "CCSD(T) embedded in RPA+", "program": "dft", "how": "The value in RPA+ on HSE06's orbitals, plus the change when coupled cluster with singles, doubles and perturbative triples replaces it for a region around the defect, in the same cell and at the same k-point. It keeps about 8 to 11 virtual natural orbitals for each occupied one, with an MP2 correction for more. The rest of the crystal stays in RPA+.", "known_error": "It missed 5 measured barriers in oxides by 0.46 eV on average (at worst 1.13 too low). A larger region or more virtual orbitals moved it by up to 0.03 eV in five simple closed-shell hops.", "why_null": "It wasn't run, since a region of whole shells, with all the nearest neighbours of the atoms that change, would have over about 48 occupied orbitals, the limit that was set for these machines' memory.", "barrier_eV": null}], "structures": {"about": "r²SCAN's places in the smaller cell, in Å, of the atoms near the change, at the minimum and then at the saddle, where like atoms are paired by nearness. The saddle needn't lie beside the minimum, so the arrows needn't show a single hop, and an atom's periodic image may be nearer to the guest than the place that is shown.", "unit_cell_ang": [[5.079, 0.0, 0.0], [0.0, 5.051, 0.0], [-0.016, 0.0, 5.266]], "supercell_ang": [[0.032, 0.0, -10.531], [0.016, -10.103, -5.266], [-10.141, 0.0, -5.266]], "atoms": ["Ar 0.00 0.00 0.00 → 0.07 -0.74 -0.88", "O 0.95 -0.32 -2.57 → 1.77 -0.27 -2.62", "O -1.72 -1.11 -1.29 → -2.22 -0.57 -1.20", "Hf -3.49 -2.03 -1.82 → -3.55 -1.96 -1.80", "Hf 1.75 -2.02 -1.80 → 1.92 -2.11 -1.80", "Hf 1.64 0.66 -4.46 → 1.70 0.68 -4.43", "Zr -0.99 0.73 -2.25 → -1.21 0.98 -2.14", "Zr -1.19 -2.21 0.56 → -1.11 -2.25 0.77", "O 2.06 -1.31 0.17 → 2.10 -1.33 0.16", "O 0.14 2.11 -1.15 → 0.26 1.78 -0.82", "Hf 2.08 0.55 1.09 → 1.85 0.61 0.91", "O -4.29 -0.95 -0.11 → -4.28 -1.09 -0.02", "O -1.88 -0.51 1.46 → -1.58 -0.37 1.34", "O 3.43 -0.31 -3.95 → 3.70 -0.19 -4.14", "O -3.96 -0.24 -2.61 → -4.20 -0.28 -2.72", "O -2.20 1.64 -0.55 → -2.25 1.86 -0.49", "O -2.29 -3.49 -0.58 → -2.26 -3.31 -0.54", "Zr 4.16 0.68 -2.16 → 4.14 0.60 -2.25", "Hf -3.48 0.68 0.85 → -3.42 0.58 0.75", "O 0.36 1.99 -3.57 → 0.32 1.95 -3.41", "O 0.31 -3.20 -0.73 → 0.33 -3.33 -0.62", "O 3.76 -1.18 -1.50 → 3.99 -1.31 -1.52", "O 2.88 2.04 -3.18 → 2.89 2.12 -3.24", "O -2.21 -3.00 -3.20 → -2.18 -2.93 -3.12", "O -1.60 -0.27 -3.97 → -1.57 -0.22 -3.84", "O 0.47 2.03 1.79 → 0.40 2.02 1.86", "O 0.92 -0.36 2.58 → 0.94 -0.38 2.53", "O 0.91 -1.02 -5.31 → 0.94 -0.99 -5.28", "O 0.35 -3.00 -3.38 → 0.40 -2.91 -3.30", "O 2.79 1.64 -0.51 → 2.85 1.62 -0.61", "O 2.88 -3.02 -3.21 → 2.94 -3.07 -3.25", "Zr -0.84 3.06 0.47 → -0.87 3.08 0.57"]}, "run_times": ["r²SCAN single point, in the DFT code, 2 runs (97 atoms): 14 to 15 s each on 16 vCPUs (AMD EPYC).", "HSE06 single point, in the DFT code, 2 runs (97 atoms): 80 to 93 s each on 16 vCPUs (AMD EPYC).", "RPA+ single point on r²SCAN's orbitals, in the DFT code, 2 runs (97 atoms): 2,527 to 2,569 s each on 32 vCPUs (AMD EPYC).", "RPA+ single point on HSE06's orbitals, in the DFT code, with no result, 2 runs (97 atoms): 995 to 1,203 s each on 32 vCPUs (AMD EPYC).", "RPA+ single point on HSE06's orbitals, in the DFT code, 2 runs (97 atoms): 3,016 to 4,393 s each on 60 vCPUs (Intel Xeon)."]}